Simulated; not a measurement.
{"formula": "C7H5AgN4", "space_group": "P2_1/c", "property": "spin–orbit splittings at the band edges", "method": {"name": "r²SCAN with spin–orbit coupling", "program": "dft", "known_error": "In our tests on 11 semiconductors with no atom heavier than tellurium, r²SCAN's split-off energies were typically 5% under the measured ones (in Carrier and Wei, arXiv:cond-mat/0403409), while its gaps are usually too narrow, and its spin splittings have had only one test against measurement (Sakano et al., arXiv:1205.3005)."}, "notes": ["The bands, and so the gap, were made self-consistent with spin–orbit coupling, with no atom moved.", "The crystal has an inversion, which with time reversal keeps every level twofold, so no band's spins are split.", "Coordinates of k are in the reciprocal axes of the conventional cell.", "The remaining notes are on the crystal's structure and ground state.", "The gap in r²SCAN+rVV10 is typically 20 to 30% too narrow, by our tests."], "values": {"r²SCAN_gap_without_the_coupling_eV": 3.37, "r²SCAN_gap_with_the_coupling_eV": 3.33, "valence_top_at": "near k = (0.33, 0.17, −0.17)", "conduction_bottom_at": "Γ", "valence_spin_splitting_meV": 0, "valence_spin_splitting_coefficient_α_eV_Å": 0, "conduction_spin_splitting_meV": 0, "conduction_spin_splitting_coefficient_α_eV_Å": 0}, "structure": {"cell": {"a": 9.99, "b": 6.245, "c": 11.684, "beta": 108.93}, "sites": [["Ag", "4e", 0.0448, 0.144, 0.3485], ["C", "4e", 0.1778, 0.5513, 0.5393], ["C", "4e", 0.2556, 0.0625, 0.1497], ["C", "4e", 0.2857, 0.5453, 0.7601], ["C", "4e", 0.3018, 0.2269, 0.6486], ["C", "4e", 0.3617, 0.0555, 0.3671], ["C", "4e", 0.3793, 0.1271, 0.756], ["C", "4e", 0.41, 0.2357, 0.8655], ["N", "4e", 0.066, 0.6363, 0.3566], ["N", "4e", 0.0833, 0.6904, 0.9236], ["N", "4e", 0.1238, 0.0304, 0.9272], ["N", "4e", 0.1525, 0.7376, 0.0383], ["H", "4e", 0.2491, 0.7082, 0.761], ["H", "4e", 0.2763, 0.1404, 0.5641], ["H", "4e", 0.3833, 0.5302, 0.9518], ["H", "4e", 0.4162, 0.5355, 0.2536], ["H", "4e", 0.4701, 0.1579, 0.9495]], "relaxed_in": "r²SCAN+rVV10", "starting_structure": "a measured one from the Crystallography Open Database"}, "ground_state": {"method": "r²SCAN+rVV10", "program": "dft", "energy_above_hull_meV_per_atom": 290, "magnetic_order": "none"}, "notes_on_the_results": {"notes": ["Without the coupling, neither edge is a threefold level that lies clear of the other bands, so no split-off energy is given.", "The remaining notes are on the crystal's structure and ground state.", "Its volume ends 6% smaller than in the measured structure from which it began. The calculation leaves out thermal and zero-point expansion."]}, "run_times": {"this_property": ["r²SCAN single point, 2 runs (68 atoms): 11 s (18 k-points) and 20 s (60 k-points) on 16 vCPUs (AMD EPYC).", "r²SCAN single point with band energies, 2 runs (68 atoms, 18 k-points): 15 s (bands at 20 k-points) and 24 s (bands at 45 k-points) on 16 vCPUs (AMD EPYC).", "r²SCAN+SOC single point with band energies (68 atoms, 18 k-points, with a search for the band edges over many further k-points): 36 s on 16 vCPUs (AMD EPYC).", "Together these used 28 vCPU-minutes."]}}